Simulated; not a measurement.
{"kind": "the pinning of a ferroelectric domain wall by a point defect", "material": "GaN", "phase": "wurtzite (P6₃mc), whose non-polar parent has flat hexagonal layers. That phase is assumed, and needn't be the stable one, nor switch in practice", "condition": "on its own relaxed lattice", "wall": "180° wall on (10-10), the zigzag inversion boundary IDB*", "defect": "a vacancy of N, with a charge of +3", "site": "at (0.667, 0.333, 0) of the non-polar parent's cell", "method": "Plane-wave PAW DFT at 0 K, with no applied field and no zero-point energy, in our DFT code, whose builds are named with the runs below. The main method is r²SCAN+rVV10, on whose forces the structures were relaxed. The periodic cell has 216 sites and two walls, and is 25 Å long. Its vectors are held at the clean cell's, midway through a step. The defect repeats every 9.5 Å along the wall, one to 99 Å², and every energy is for that area. A uniform background balances its charge, with no correction. Its images make a charged sheet, whose field can attract a wall that is more polarisable than a domain. One wall was put at 4 places, 2.8 Å apart. At each, the defect began on its own site, wherever the switching had carried that, and its diffusion wasn't searched. Deep in a domain the defect lies 7.3 Å or more from either wall. Each time DFT relaxed it, the learned potential PET-MAD then relaxed 11 shaken copies, and DFT tried the lowest other forms that it found, and those from the wall's other places, if any. A wall's stated distance leaves out any slide or lean of under a fifth of a step. At its lowest place, the host's moves and any empty site count from a clean cell whose wall lies only about there, which can shift them by 0.1 Å or more. A climbing elastic band joins each place to the next. It began on the clean wall's path, and on another too where PET-MAD found a lower one from other orders of the moving rows. The wall was held flat, so that all the rows of atoms in one plane reverse together, and PET-MAD proposed the band's steps. A wall that moves row by row meets lower barriers. The values in r²SCAN, PBEsol, LDA and HSE06 are single points on the main method's structures, stretched to each one's own lattice, which tend to agree better than separate relaxations would. VASP 6.6.1 repeated the main method's points, with its own PAW potentials at 600 eV, and a roughly converged run put another spin state of one structure 0.7 eV higher. Our DFT code's energies are on a shifted 2×2×1 k-mesh, at a cutoff of 540 eV (510 in HSE06). Its search for lower electronic states was on for each of those points. They began as closed shells, and all of the main method's were also tested with spin.", "numerical_checks": "For 55 cases in AlN, GaN and ZnO, a cell of 1.5 or 2 times the area, with longer columns, changed 54 bindings by 0.012 eV on average (7% of their mean size, and 0.15 eV at most, though some under 0.04 eV rose by half or more), and one by 0.22 eV, or 46% (GaN's N vacancy with a charge of +3, which took another form in the wider cell). But the barrier through the defect, less the clean wall's, fell in 46 of the 47 that have one, on average by about 100% of its mean size, and in nine enough to change its sign. For three defects in PbTiO₃, at 2.25 times the area, those two changes were 27% and 87%. For six at HfO₂'s Pbca wall, at twice the area, they were 7% and 104%, and for a charged vacancy the second changed sign. At another of HfO₂'s (010) walls three bindings fell by 8 to 38%, most for a charged vacancy that had held the wall partway through a step. So barriers, and such bindings, hold only for the cell that is named. Other walls of fluorites, and the niobates, hadn't been compared so. In 16 cases VASP's bindings on the same structures differed by 4% on average. Three times as many shaken copies changed none of 15 defects in AlN, HfO₂ and PbTiO₃ by over 1 meV, but shakes can miss a lower form altogether. Only fluorites can have had such starts, and the method says if they did. ", "series": ["The 180° wall on (10-10), the zigzag inversion boundary IDB*, in GaN, on its own relaxed lattice, with a defect at (0.667, 0.333, 0) of the non-polar parent's cell, in a supercell of 216 sites, changing the defect", "The 180° wall on (10-10), the zigzag inversion boundary IDB*, in GaN, with a vacancy of N, with a charge of +3, at (0.667, 0.333, 0) of the non-polar parent's cell, changing the cell's width"], "lab_check": "No measured barrier or binding energy was found, nor any directly measured wall energy, so those are unchecked. The main method met five of six marks on walls' structure and gap, which were set beforehand. At GaN's (10-10) wall one domain's Ga layers lie 7.5 pm along c from the other's N layers, against a measured 8 ± 1 (7% less), and the wall expands by 4.7 pm, against 0 ± 4, which is the miss (1.7% of the planes' spacing; Labat et al., doi:10.1021/acsnano.5b03857). That plane is lower than (11-20), as is seen. The gap there is unchanged within 0.4%, where luminescence suggests a fall of 0.55% (arXiv:1607.04036). That met its mark only barely, so small changes of a gap shouldn't be trusted. In GaN with 31% Sc, the steps between facing columns are 2% larger for the metals, and 15% smaller for N, than those imaged in a film that its authors modelled at that share (arXiv:2312.08645).", "doubts": ["Some of these results are doubtful; see the notes after them."], "frame": "The wall lies in the xy plane, with the domain A above it and B below, and a step moves it upwards, so that B grows. From the non-polar parent, A's cations are shifted against its anions towards +x, and B's towards −x, and at a 90° wall both towards +z as well. A row is a line of atoms along x.", "meanings": "The binding energy is how far the lowest of the wall's places lies below the defect deep in the domain that it prefers. It's about zero or negative for a defect that repels the wall. The highest climb is the largest rise from any place to a later one as the wall passes, where steps beyond those calculated are taken to have the clean barrier.", "binding_energy_eV": {"r²SCAN+rVV10": 0.479, "r²SCAN": 0.459, "PBEsol": 0.446, "LDA": 0.474, "HSE06": 0.46, "r²SCAN+rVV10 in VASP": 0.515}, "energy_deep_in_B_less_that_deep_in_A_eV": {"r²SCAN+rVV10": 0.0, "r²SCAN": 0.0, "PBEsol": 0.0, "LDA": 0.0, "HSE06": 0.0, "r²SCAN+rVV10 in VASP": 0.002}, "clean_wall's_barrier_eV": {"r²SCAN+rVV10": 3.439, "r²SCAN": 3.418, "PBEsol": 3.305, "LDA": 3.459, "HSE06": 3.425, "r²SCAN+rVV10 in VASP": 3.504}, "barrier_of_the_step_through_the_defect_upwards_and_downwards_eV": {"r²SCAN+rVV10": [2.31, 3.074], "r²SCAN": [2.318, 3.08], "PBEsol": [2.195, 2.897], "LDA": [2.304, 3.033], "HSE06": [2.322, 3.153], "r²SCAN+rVV10 in VASP": [2.32, 3.079]}, "highest_climb_to_pass_the_defect_upwards_and_downwards_eV": {"r²SCAN+rVV10": [3.949, 3.933], "r²SCAN": [3.911, 3.892], "PBEsol": [3.761, 3.762], "LDA": [3.939, 3.943], "HSE06": [3.956, 3.9], "r²SCAN+rVV10 in VASP": [4.021, 4.018]}, "agreement": "The methods agree on the sign of the defect's binding energy to the wall, and span 7% of the largest value. The methods agree on the sign of the barrier of the step through the defect, as the mean of its two directions, less the clean wall's, and span 13% of the largest value. The methods agree on the sign of the highest climb to pass the defect, in the harder direction, less the clean wall's barrier, and span 14% of the largest value.", "as_the_wall_passes": {"states": ["defect deep in A", "wall 4.6 Å below the defect", "top of band 1", "wall 1.8 Å below the defect", "top of band 2", "wall 0.9 Å above the defect", "top of band 3", "wall 3.7 Å above the defect", "defect deep in B"], "energies_eV": {"r²SCAN+rVV10": [0.0, 0.06, 3.453, 0.286, 2.595, -0.479, 3.47, -0.165, 0.0], "r²SCAN": [0.0, 0.06, 3.433, 0.303, 2.621, -0.459, 3.452, -0.167, 0.0], "PBEsol": [0.0, 0.055, 3.316, 0.256, 2.451, -0.446, 3.316, -0.149, 0.0], "LDA": [0.0, 0.057, 3.469, 0.255, 2.559, -0.474, 3.465, -0.152, 0.0], "HSE06": [0.0, 0.063, 3.44, 0.371, 2.693, -0.46, 3.496, -0.179, 0.0], "r²SCAN+rVV10 in VASP": [0.0, 0.047, 3.484, 0.245, 2.565, -0.515, 3.502, -0.172, 0.002]}}, "in_r²SCAN+rVV10": {"clean_wall_energy_mJ_per_m2": 343, "single_domain": {"lattice_Å": {"a": 3.177, "c": 5.174}, "change_of_polarisation_as_the_wall_passes_by_Berry_phases_µC_per_cm2": 268.4}, "deep_in_A": {"a vacancy of N": {"distances_of_the_nearest_counter_ions_from_the_empty_site_Å": [2.33, 2.33, 2.36, 2.37, 3.24]}, "furthest_move_of_a_host_atom": "Ga, by 0.42 Å"}, "deep_in_B": {"a vacancy of N": {"distances_of_the_nearest_counter_ions_from_the_empty_site_Å": [2.32, 2.32, 2.36, 2.37, 3.24]}, "furthest_move_of_a_host_atom": "Ga, by 0.42 Å"}, "at_the_lowest_of_the_wall's_places": {"a vacancy of N": {"distances_of_the_nearest_counter_ions_from_the_empty_site_Å": [2.29, 2.29, 2.3, 2.48, 3.23]}, "furthest_move_of_a_host_atom": "Ga, by 0.50 Å"}}, "from_the_last_filled_level_to_the_first_empty_one_on_the_k-mesh_deep_in_A_deep_in_B_and_at_the_lowest_place_eV": {"about": "The charged sheet bends the bands across this cell, which can narrow these by 1 eV or more, and in a squat cell its images can widen them. So they're neither the crystal's gap nor a lone defect's level.", "r²SCAN+rVV10": [0.53, 0.53, 0.63], "HSE06": [1.17, 1.17, 1.3], "with_the_walls_and_no_defect": {"r²SCAN+rVV10": 3.28, "HSE06": 4.11}}, "structure_in_r²SCAN+rVV10": {"about": "The atoms within 3.9 Å of the defect at the lowest of the wall's places, in Å from it.", "atoms": ["Ga -0.745 -1.874 -1.078", "Ga -0.745 1.875 -1.078", "Ga 0.170 0.000 2.292", "Ga 2.475 0.000 0.066", "N 2.020 0.000 1.892", "N 0.026 -1.572 -2.738", "N 0.026 1.572 -2.738", "N -2.585 -1.580 -0.892", "N -2.585 1.580 -0.892", "N 0.018 -3.168 0.013", "N 0.018 3.169 0.013", "N 2.614 -1.599 -0.893", "N 2.614 1.600 -0.893", "Ga -3.227 0.000 0.011", "N -0.574 -1.601 2.835", "N -0.574 1.602 2.835", "N -3.133 0.000 1.927", "Ga 1.984 -1.584 -2.755", "Ga 1.984 1.585 -2.755", "Ga -0.642 0.000 -3.695", "Ga 0.073 -3.189 1.975", "Ga 0.073 3.189 1.975", "Ga 2.012 -3.185 0.009", "Ga 2.012 3.186 0.009"]}, "notes_on_the_results": {"doubts": ["In PBEsol the filled and empty levels of one structure lie only 0.14 eV apart, so its charges may not be where they are named.", "In LDA the filled and empty levels of one structure lie only 0.10 eV apart, so its charges may not be where they are named."]}, "run_times": ["r²SCAN+rVV10 relaxation of the unit cell in our DFT code, with starts or steps proposed by the learned potential PET-MAD, and its Berry phases (4 atoms): 25 s on 8 vCPUs (AMD EPYC).", "r²SCAN+rVV10 relaxations and elastic bands of a clean wall in our DFT code, with starts or steps proposed by the learned potential PET-MAD (36 atoms): 317 s on 8 vCPUs (AMD EPYC).", "r²SCAN+rVV10 single points in our DFT code, with a search for lower electronic states (36 atoms): 57 s on 8 vCPUs (AMD EPYC).", "r²SCAN+rVV10 relaxations and elastic bands of the clean wall in the defect's cell, in our DFT code, with starts or steps proposed by the learned potential PET-MAD (216 atoms): 1,372 s on 32 vCPUs (AMD EPYC).", "r²SCAN+rVV10 relaxations of the defect with the wall at one place, in our DFT code, with starts or steps proposed by the learned potential PET-MAD, 6 runs (215 atoms): 121 to 695 s each on 16 vCPUs (AMD EPYC).", "r²SCAN+rVV10 relaxations in our DFT code, where the defect's forms at the wall's places differed, from each other's (215 atoms): 1,431 s on 16 vCPUs (AMD EPYC).", "r²SCAN+rVV10 elastic bands of one step of the wall, in our DFT code, with starts or steps proposed by the learned potential PET-MAD, 3 runs (215 atoms): 1,902 to 8,988 s each on 16 vCPUs (AMD EPYC).", "r²SCAN+rVV10 elastic band in our DFT code, repeated with more images, with starts or steps proposed by the learned potential PET-MAD (215 atoms): 4,867 s on 16 vCPUs (Intel Xeon).", "r²SCAN+rVV10 single points in our DFT code, with a search for lower electronic states, 2 runs (215 to 216 atoms): 288 to 7,641 s each on 16 vCPUs (AMD EPYC, Intel Xeon).", "r²SCAN relaxation of the unit cell in our DFT code, with starts or steps proposed by the learned potential PET-MAD, and its Berry phases (4 atoms): 25 s on 8 vCPUs (AMD EPYC).", "r²SCAN single points in our DFT code, with a search for lower electronic states, 2 runs (215 to 216 atoms): 179 to 540 s each on 16 vCPUs (AMD EPYC).", "PBEsol relaxation of the unit cell in our DFT code, with starts or steps proposed by the learned potential PET-MAD, and its Berry phases (4 atoms): 22 s on 8 vCPUs (AMD EPYC).", "PBEsol single points in our DFT code, with a search for lower electronic states, 2 runs (215 to 216 atoms): 154 to 1,401 s each on 16 vCPUs (AMD EPYC, Intel Xeon).", "LDA relaxation of the unit cell in our DFT code, with starts or steps proposed by the learned potential PET-MAD, and its Berry phases (4 atoms): 28 s on 8 vCPUs (AMD EPYC).", "LDA single points in our DFT code, with a search for lower electronic states, 2 runs (215 to 216 atoms): 149 to 447 s each on 16 vCPUs (AMD EPYC).", "HSE06 relaxation of the unit cell in our DFT code, with starts or steps proposed by the learned potential PET-MAD (4 atoms): 28 s on 8 vCPUs (AMD EPYC).", "HSE06 single points in our DFT code, with a search for lower electronic states (216 atoms): 109 s on one H200.", "HSE06 single points in our DFT code, with a search for lower electronic states (215 atoms): 5,438 s on 32 vCPUs (Intel Xeon)."]}